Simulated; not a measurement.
{"formula": "CoRhPt6", "space_group": "P4/mmm", "property": "magnetocrystalline anisotropy and orbital moments", "method": {"name": "r²SCAN with spin–orbit coupling, in the projected form, by second variation, summed by tetrahedra", "program": "dft", "known_error": "On 20 ferromagnetic metals in our tests, given their measured structures and orders, it had the measured easy direction for 16 and the anisotropy constant within a factor of two for 10, but another order can reverse its sign. r²SCAN has no unique form for spins that can tilt. On 60 random magnets with small cells, in the DFT code but with smearing, older PAW data and coarser k-meshes, the spin–orbit part in its multicollinear form, which we trust less, differed from the projected form's by a median of 21%, and had the other sign for 6. In the projected form, second variation came within 10% of self-consistent runs for 56 of the 58 of those that had both."}, "notes": ["The anisotropy field is 2K/M, the magnetic hardness is √(K/μ₀M²), and the bound on the energy product is for a coercivity as large as that field.", "With so heavy an element, second variation can be a third off a self-consistent result.", "The anisotropy is for 0 K, and includes the dipolar energy. We haven't tested the orbital moments against measurements.", "An element's sites are numbered as they come in the structure.", "The remaining notes are on the crystal's structure and ground state.", "r²SCAN puts the magnetic metals Cr, Fe and Co too low in energy beside many of their compounds, so one that has been made can seem unstable, most of all where that element is among its competing phases.", "The magnetic orders were compared without spin–orbit coupling, which is strong on Rh, and can change which is lowest.", "r²SCAN can give a metal moments that are too large, or that the real one lacks, and can choose the wrong order."], "values": {"anisotropy_constant_MJ_per_m3": 1.24, "anisotropy_energy_meV_per_magnetic_atom": 0.91, "easy_axis": "c", "direction_is_clear_of_the_k_point_error": true, "anisotropy_field_T": 5.9, "magnetic_hardness_parameter": 2.35, "bound_on_the_energy_product_kJ_per_m3": 56, "spin_magnetisation_T": 0.53, "orbital_moments_μB": {"spins along c": {"Co": 0.079, "Rh": 0.024, "Pt1": 0.077, "Pt2": 0.069, "Pt3": 0.084}, "spins along [110]": {"Co": 0.067, "Rh": 0.044, "Pt1": 0.088, "Pt2": 0.073, "Pt3": 0.082}}}, "structure": {"cell": {"a": 3.894, "c": 7.78}, "sites": [["Co", "1a", 0, 0, 0], ["Rh", "1b", 0, 0, 0.5], ["Pt", "1c", 0.5, 0.5, 0], ["Pt", "1d", 0.5, 0.5, 0.5], ["Pt", "4i", 0, 0.5, 0.2456]], "relaxed_in": "r²SCAN", "starting_structure": "a calculated one from the Alexandria database"}, "ground_state": {"method": "r²SCAN", "program": "dft", "energy_above_hull_meV_per_atom": 12, "magnetic_order": "ferromagnetic"}, "notes_on_the_results": {"notes": ["Spin–orbit coupling is added to the collinear state by second variation. In r²SCAN the spin moments within atomic spheres are Co 2.29, Rh 0.94, Pt1 0.41, Pt2 0.34, Pt3 0.40 μB. The magnetic atoms are taken to be those of Co.", "The easy axis is c. Spins at right angles to it, along [110], cost 0.91 meV per magnetic atom more, so K = 1.24 MJ/m³, to within about 0.24 from the k-points and how they are summed. Within the plane, [110] is easier than a by 0.21 meV per magnetic atom.", "In meV per magnetic atom, the energy along [110] less that along c is made of +0.57 from spin–orbit coupling in second variation with smearing, +0.35 from removing the smearing and −0.01 from the dipolar fields between the atoms (without a sample's shape). Half the change in each element's spin–orbit energy is Co +0.23, Rh −0.59, Pt +0.86. That splits what two elements cause together equally between them, and would add up to the first part if second order were exact. The shares leave out what removing the smearing adds, so they are at best a rough guide to which element causes the anisotropy.", "Orbital moments are means over a site's atoms, projected on orthogonalised (Löwdin) atomic orbitals, in second variation, and positive where parallel to the atom's spin.", "The dipolar part is summed over the spin density of the run without spin–orbit coupling. It leaves out each atom's field on itself, taking an atom to be all the points that lie nearest to it.", "In its projected form, r²SCAN sees the spin density only along the direction that is being tested, so a tilt of the spins away from that direction has no exchange field.", "The finest k-mesh has 11,664 points. The directions' energies are summed on it by tetrahedra, which have no smearing but converge more slowly with the k-mesh. The density, the spin and orbital moments and the elements' shares have a Gaussian smearing of 0.1 eV. The PAW data and the cutoff, of 627 eV, are the defaults of the DFT code."]}, "run_times": {"this_property": ["r²SCAN single point (8 atoms, 432 k-points, spin-polarised): 98 s on 4 vCPUs (Intel Xeon).", "NumPy and SciPy, dipolar sum over the spin density: 10 s on 4 vCPUs (Intel Xeon).", "r²SCAN single point with force-theorem magnetic anisotropy, continued from the converged state, 2 runs (8 atoms, 432 k-points, spin-polarised): 12 min (3,456-point k-mesh for the non-self-consistent bands) and 27 min (11,664-point k-mesh for the non-self-consistent bands) on 4 vCPUs (Intel Xeon).", "Together these used 2.7 vCPU-hours."]}}